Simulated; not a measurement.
{"formula": "ZnMnSnO4", "space_group": "Imma", "property": "Mössbauer parameters", "of": {"nucleus": "119Sn"}, "method": {"name": "r²SCAN", "program": "dft", "known_error": "In our tests its isomer shifts missed 27 measured ones by 0.12 mm/s on average, and its splittings were typically a quarter off, and too large for tin(II)."}, "notes": ["The parameters are for atoms at rest. Velocities are for the γ ray of 23.87 keV. They are calculated without the U, on the structure and in the magnetic order that r²SCAN+U gave. The splitting has the sign of eQVzz, for the excited level's tabulated quadrupole moment Q of −132 mb (Stone, IAEA, INDC(NDS)-0833, 2021).", "The hyperfine field rests on the calculated magnetic order, leaves out its orbital and dipolar parts, and isn't given as a value. At Sb in Pd₂MnSb it was 15% too large (Phys. Rev. C 13, OSTI 7362589).", "The isomer shift is against CaSnO₃ or SnO₂, from the density at the nucleus by a straight line that is fitted to the measured shifts of 27 sites. How well it ranks similar crystals hasn't been tested.", "Spin–orbit coupling is left out, which can move the gradients at and beside Sn. In our tests it moved some heavy elements' by next to nothing, and Bi's in Bi₂Se₃ by over half.", "The gradients are those of the magnetic state, whose order, uneven filling of the orbitals or slight distortion can give a site a gradient or an asymmetry that the structure's symmetry forbids.", "The remaining notes are on the crystal's structure and ground state.", "In our tests on oxides of divalent Mn or Ni, the gap in r²SCAN with a U was mostly too narrow, by up to 1.8 eV.", "r²SCAN+U can choose the wrong magnetic order, or give one to a crystal that really has none."], "caution": "The crystal's structure or ground state is in some doubt; see the notes after the results.", "structure": {"cell": {"a": 6.055, "b": 6.308, "c": 8.841}, "sites": [["Zn", "4e", 0, 0.25, 0.6431], ["Mn", "4c", 0.25, 0.25, 0.25], ["Sn", "4a", 0, 0, 0], ["O", "8h", 0, 0.0086, 0.2305], ["O", "8i", 0.2322, 0.25, 0.9992]], "relaxed_in": "r²SCAN+U (U = 1.7 eV on Mn)", "starting_structure": "a calculated one from the Alexandria database"}, "values": {"sites": {"Sn": {"isomer_shift_mm_per_s": 0.3, "quadrupole_splitting_mm_per_s": 0.84, "Vzz_1e21_V_per_m2": -9.49, "asymmetry": 0.67, "Vzz_axis": "along c (towards a neighbouring O)", "contact_hyperfine_field_T": null}}}, "ground_state": {"method": "r²SCAN+U", "program": "dft", "energy_above_hull_meV_per_atom": 26, "magnetic_order": "antiferromagnetic"}, "notes_on_the_results": {"notes": ["At Sn the calculation gives a contact hyperfine field of zero.", "By Löwdin's projections, Sn's valence shell holds 0.87 s and 1.53 p electrons, of which the p orbital along the axis of Vzz holds 0.52 electrons, and the two across it 0.51 each on average. These counts move charge from anions to cations, so they compare only between sites with like neighbours, and to about 0.03 electron. In our tests an imbalance of under 0.2 electron followed the gradient poorly. In a few test crystals an s electron was worth about +3.6 mm/s of shift, and a p electron −0.4.", "The remaining notes are on the crystal's structure and ground state.", "The crystal lies 26 meV per atom above another structure of this formula, one from OQMD in space group P4_122.", "The electrons with a U may settle in several states, and this is the lowest that a search found in this cell."]}, "run_times": {"this_property": ["r²SCAN single point (28 atoms, 36 k-points, spin-polarised): 82 s on 4 vCPUs (AMD EPYC).", "r²SCAN single point, 2 runs (28 atoms, 280 k-points, spin-polarised): 75 to 77 s each on 16 vCPUs (AMD EPYC).", "r²SCAN single point with electric field gradients, 2 runs (28 atoms, spin-polarised): 41 s (150 k-points) and 68 s (294 k-points) on 16 vCPUs (AMD EPYC).", "Together these used 75 vCPU-minutes."]}}